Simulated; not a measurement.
{"formula": "La4CrOSe6", "space_group": "Pmn2_1", "property": "band gap", "method": {"name": "HSE06, without phonons or spin–orbit coupling", "program": "dft", "known_error": "In our tests on 44 magnetic insulators of 3d metals, HSE06 missed the measured gap, mostly an edge of absorption, by 0.7 eV on average, and was usually too wide."}, "notes": ["HSE06's band edges were sought on its k-mesh, at points where the ground state's bands lie at or near their edges, and where its own levels pointed to a narrower gap. So a place that symmetry doesn't fix is usually taken from those bands, and is only rough.", "HSE06 can hold up moments and open a false gap in a compound that is really a metal, as many with one d electron or a mixed valence are.", "Coordinates of k are in the reciprocal axes of the conventional cell.", "The remaining notes are on the crystal's structure and ground state.", "r²SCAN can choose the wrong magnetic order, or give one to a crystal that really has none.", "r²SCAN puts the magnetic metals Cr, Fe and Co too low in energy beside many of their compounds, so this crystal's energy above the hull may be too high."], "values": {"band_gap_eV": 1.68, "gap_type": "indirect", "valence_top_at": "zone-boundary point k = (0, 0.5, 0.5)", "conduction_bottom_at": "near k = (0.31, 0.5, 0)", "least_direct_gap_eV": 1.78, "least_direct_gap_at": "zone-boundary point k = (0.5, 0.5, 0)"}, "structure": {"cell": {"a": 9.788, "b": 16.989, "c": 7.098}, "sites": [["La", "2a", 0, 0.0502, 0], ["La", "2a", 0, 0.4495, 0.4634], ["La", "2a", 0, 0.5866, 0.9187], ["La", "2a", 0, 0.921, 0.4522], ["La", "4b", 0.1994, 0.8485, 0.9951], ["La", "4b", 0.2033, 0.6485, 0.4712], ["Cr", "2a", 0, 0.2472, 0.1423], ["Cr", "2a", 0, 0.2482, 0.6432], ["O", "2a", 0, 0.5837, 0.5856], ["O", "2a", 0, 0.9167, 0.115], ["Se", "2a", 0, 0.1253, 0.4111], ["Se", "2a", 0, 0.3727, 0.8497], ["Se", "2a", 0, 0.7198, 0.1937], ["Se", "2a", 0, 0.7809, 0.7022], ["Se", "4b", 0.1815, 0.3101, 0.3654], ["Se", "4b", 0.1825, 0.1893, 0.8953], ["Se", "4b", 0.2037, 0.5147, 0.1763], ["Se", "4b", 0.2086, 0.985, 0.7184]], "relaxed_in": "r²SCAN", "starting_structure": "a guess, made by putting other elements into a known structure and scaling its cell"}, "ground_state": {"method": "r²SCAN", "program": "dft", "energy_above_hull_meV_per_atom": 25, "band_gap_eV": 0.4, "magnetic_order": "antiferromagnetic"}, "notes_on_the_results": {"notes": ["The remaining notes are on the crystal's structure and ground state.", "The crystal's relaxation began in space group P6_3mc with 24 atoms in the primitive cell, and didn't keep that symmetry.", "Against the structure on which the magnetic orders were first compared, the lowest one's relaxation shifts atoms by up to 0.22 Å."]}, "run_times": {"this_property": ["HSE06 single point with band energies (48 atoms, 4 k-points, bands at 3 k-points, spin-polarised): 2.4 min on 32 vCPUs (AMD EPYC)."]}}